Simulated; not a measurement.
{"material": "amorphous Si₀.₈Ge₀.₂O₂ on 4H-SiC", "family": "amorphous insulators on GaN and silicon carbide", "design": {"channel": "4H-SiC", "host": "Si", "guest": "Ge", "share": 0.2, "nitrogen": 0}, "what": "one periodic stack of amorphous Si₀.₈Ge₀.₂O₂ and 4H-SiC(0001), with two interfaces", "formula": "C120Ge7H24O82Si148", "method": "Quenched from the melt with the learned potential PET-MAD, and partly relaxed in r²SCAN with the channel's inner planes held. The barriers use this stack's line-up, HSE06 edges for the channel, and dielectric-dependent PBE0 edges for the vibrating glass. The channel is two mirrored halves, whose backs are capped with hydrogen and face each other across a gap.", "check_against_measurements": {"summary": "Barriers for holes were compared with 18 photoemission values from three groups, mostly of simple oxides on GaN. A change of insulator within one group's values was 0.63 eV off, against 1.03 eV for predicting no change, but among the metal oxides alone it was hardly better than predicting no change. Barriers for electrons failed the same check (1.6 eV off, no better than no change), and oxynitrides, the interface's own dipole and the other properties are unchecked.", "properties": {"barrier for holes": {"bar": "missed, with an error in a change of 0.63 eV, where 0.5 was allowed and predicting no change gives 1.03", "least_change_taken_as_resolved": "0.65 eV"}}, "failed": {"barrier for electrons": "an error in a change of 1.63 eV, against a bar of 0.50 and 1.60 for predicting no change"}}, "known_limit": "Against 12 measured cases on GaN and SiC, ten of this method's conduction edges were within about 0.8 eV, as often high as low. MgO's was about 3 eV too low, and that of an oxide of Al and Ti 1.5 eV too high. So a change in the barrier for electrons between insulators was no better than predicting none.", "caveats": ["By our own rule, a cell is partly crystallised if its cations' strongest Bragg peak is over half a perfect crystal's. Glassy ones have 0.15 to 0.4 of it, and some lie between.", "The hybrid's gaps of these glasses can miss those of real films by about 2 eV either way. Silica's is 9.9 eV against a measured 8.9 (Afanas'ev and Stesmans, 2000), and MgO's barriers on GaN are 2.3 eV for holes and 0.1 for electrons, against a measured 1.2 and 2.8 (Supardan and colleagues, 2019)."], "against_photoemission": "This very pair wasn't compared. In the check's SiO₂ on 4H-SiC, the insulator's conduction edge over the channel's valence edge is 0.13 eV above one group's measured value, and the barrier for holes is 0.88 eV above one group's measured value. This design may miss by another amount.", "quench_ps": 13.8, "partly_crystallised": false, "strongest_bragg_peak_of_the_cations": 0.25, "barriers_ev": {"electrons": 2.648, "holes": 3.101}, "r2scan_gap_at_one_k_point_ev": 0.0, "largest_force_left_ev_angstrom": 0.019, "structure_from_learned_potential": {"lattice_angstrom": [[9.228, 5.328, 0.0], [-9.228, 5.328, 0.0], [0.0, 0.0, 45.831]], "sites_fractional": [["Si", 0.998, 0.5002, 0.5988], ["Si", 0.1582, 0.8326, 0.5983], ["Si", 0.0032, 0.0062, 0.5978], ["Si", 0.1661, 0.335, 0.5963], ["Si", 0.3357, 0.6726, 0.5991], ["Si", 0.3313, 0.1704, 0.5975], ["Si", 0.5034, 0.5074, 0.599], ["Si", 0.6655, 0.8345, 0.5967], ["Si", 0.4951, 0.9943, 0.5986], ["Si", 0.6689, 0.3345, 0.5993], ["Si", 0.83, 0.6699, 0.5966], ["Si", 0.8324, 0.1705, 0.5988], ["C", 0.1646, 0.6675, 0.5851], ["C", 0.3297, 0.0003, 0.5851], ["C", 0.1669, 0.1691, 0.5821], ["C", 0.3347, 0.5037, 0.5849], ["C", 0.5002, 0.8343, 0.583], ["C", 0.5025, 0.3373, 0.5858], ["C", 0.665, 0.6688, 0.5823], ["C", 0.834, 0.0043, 0.5851], ["C", 0.6633, 0.1657, 0.5848], ["C", 0.8329, 0.5022, 0.5843], ["C", 0.9965, 0.8367, 0.5834], ["C", 0.9987, 0.3353, 0.5838], ["Si", 0.1661, 0.6665, 0.5437], ["Si", 0.3325, 0.9998, 0.5436], ["Si", 0.1666, 0.1667, 0.5423], ["Si", 0.3341, 0.5011, 0.5435], ["Si", 0.4999, 0.8333, 0.5428], ["Si", 0.5009, 0.3343, 0.5438], ["Si", 0.6659, 0.6666, 0.5424], ["Si", 0.8336, 0.0011, 0.5434], ["Si", 0.6659, 0.1663, 0.5436], ["Si", 0.8332, 0.5001, 0.5433], ["Si", 0.9995, 0.8341, 0.5428], ["Si", 0.9995, 0.3337, 0.543], ["C", 0.1667, 0.5, 0.5294], ["C", 0.3333, 0.8333, 0.5294], ["C", 0.1667, 1.0, 0.5294], ["C", 0.3333, 0.3333, 0.5294], ["C", 0.5, 0.6667, 0.5294], ["C", 0.5, 0.1667, 0.5294], ["C", 0.6667, 0.5, 0.5294], ["C", 0.8333, 0.8333, 0.5294], ["C", 0.6667, 1.0, 0.5294], ["C", 0.8333, 0.3333, 0.5294], ["C", 0.0, 0.6667, 0.5294], ["C", 0.0, 0.1667, 0.5294], ["Si", 0.1667, 0.5, 0.4881], ["Si", 0.3333, 0.8333, 0.4881], ["Si", 0.1667, 1.0, 0.4881], ["Si", 0.3333, 0.3333, 0.4881], ["Si", 0.5, 0.6667, 0.4881], ["Si", 0.5, 0.1667, 0.4881], ["Si", 0.6667, 0.5, 0.4881], ["Si", 0.8333, 0.8333, 0.4881], ["Si", 0.6667, 1.0, 0.4881], ["Si", 0.8333, 0.3333, 0.4881], ["Si", 0.0, 0.6667, 0.4881], ["Si", 0.0, 0.1667, 0.4881], ["C", 0.1667, 0.6667, 0.4743], ["C", 0.3333, 0.0, 0.4743], ["C", 0.1667, 0.1667, 0.4743], ["C", 0.3333, 0.5, 0.4743], ["C", 0.5, 0.8333, 0.4743], ["C", 0.5, 0.3333, 0.4743], ["C", 0.6667, 0.6667, 0.4743], ["C", 0.8333, 0.0, 0.4743], ["C", 0.6667, 0.1667, 0.4743], ["C", 0.8333, 0.5, 0.4743], ["C", 0.0, 0.8333, 0.4743], ["C", 0.0, 0.3333, 0.4743], ["Si", 0.1667, 0.6667, 0.4331], ["Si", 0.3333, 0.0, 0.4331], ["Si", 0.1667, 0.1667, 0.4331], ["Si", 0.3333, 0.5, 0.4331], ["Si", 0.5, 0.8333, 0.4331], ["Si", 0.5, 0.3333, 0.4331], ["Si", 0.6667, 0.6667, 0.4331], ["Si", 0.8333, 0.0, 0.4331], ["Si", 0.6667, 0.1667, 0.4331], ["Si", 0.8333, 0.5, 0.4331], ["Si", 0.0, 0.8333, 0.4331], ["Si", 0.0, 0.3333, 0.4331], ["C", 1.0, 0.5, 0.4195], ["C", 0.1667, 0.8333, 0.4195], ["C", 0.0, 0.0, 0.4195], ["C", 0.1667, 0.3333, 0.4195], ["C", 0.3333, 0.6667, 0.4195], ["C", 0.3333, 0.1667, 0.4195], ["C", 0.5, 0.5, 0.4195], ["C", 0.6667, 0.8333, 0.4195], ["C", 0.5, 1.0, 0.4195], ["C", 0.6667, 0.3333, 0.4195], ["C", 0.8333, 0.6667, 0.4195], ["C", 0.8333, 0.1667, 0.4195], ["Si", 1.0, 0.5, 0.3782], ["Si", 0.1667, 0.8333, 0.3782], ["Si", 0.0, 0.0, 0.3782], ["Si", 0.1667, 0.3333, 0.3782], ["Si", 0.3333, 0.6667, 0.3782], ["Si", 0.3333, 0.1667, 0.3782], ["Si", 0.5, 0.5, 0.3782], ["Si", 0.6667, 0.8333, 0.3782], ["Si", 0.5, 1.0, 0.3782], ["Si", 0.6667, 0.3333, 0.3782], ["Si", 0.8333, 0.6667, 0.3782], ["Si", 0.8333, 0.1667, 0.3782], ["C", 0.1667, 0.6667, 0.3644], ["C", 0.3333, 0.0, 0.3644], ["C", 0.1667, 0.1667, 0.3644], ["C", 0.3333, 0.5, 0.3644], ["C", 0.5, 0.8333, 0.3644], ["C", 0.5, 0.3333, 0.3644], ["C", 0.6667, 0.6667, 0.3644], ["C", 0.8333, 0.0, 0.3644], ["C", 0.6667, 0.1667, 0.3644], ["C", 0.8333, 0.5, 0.3644], ["C", 0.0, 0.8333, 0.3644], ["C", 0.0, 0.3333, 0.3644], ["H", 0.1667, 0.6667, 0.3411], ["H", 0.3333, 0.0, 0.3411], ["H", 0.1667, 0.1667, 0.3411], ["H", 0.3333, 0.5, 0.3411], ["H", 0.5, 0.8333, 0.3411], ["H", 0.5, 0.3333, 0.3411], ["H", 0.6667, 0.6667, 0.3411], ["H", 0.8333, 0.0, 0.3411], ["H", 0.6667, 0.1667, 0.3411], ["H", 0.8333, 0.5, 0.3411], ["H", 0.0, 0.8333, 0.3411], ["H", 0.0, 0.3333, 0.3411], ["Si", 0.9986, 0.5031, 0.0009], ["Si", 0.1673, 0.8367, 0.0013], ["Si", 0.9996, 0.012, 0.9976], ["Si", 0.1697, 0.3398, 0.0017], ["Si", 0.3337, 0.6688, 0.0004], ["Si", 0.3314, 0.1671, 0.0008], ["Si", 0.4986, 0.5029, 0.9997], ["Si", 0.6645, 0.8372, 0.999], ["Si", 0.4972, 0.0024, 0.0011], ["Si", 0.6657, 0.3382, 0.9983], ["Si", 0.8411, 0.6681, 0.9959], ["Si", 0.8329, 0.1699, 0.9997], ["C", 0.1672, 0.6698, 0.0142], ["C", 0.3325, 0.0024, 0.0157], ["C", 0.1665, 0.1702, 0.0138], ["C", 0.3355, 0.5049, 0.0153], ["C", 0.4993, 0.8361, 0.014], ["C", 0.4989, 0.3356, 0.0131], ["C", 0.6706, 0.6699, 0.0111], ["C", 0.8318, 0.0026, 0.0134], ["C", 0.6664, 0.1707, 0.0128], ["C", 0.8311, 0.5019, 0.0138], ["C", 0.9999, 0.8404, 0.0116], ["C", 0.9996, 0.3354, 0.014], ["Si", 0.1669, 0.6672, 0.0551], ["Si", 0.3331, 0.0002, 0.0557], ["Si", 0.1663, 0.1665, 0.0549], ["Si", 0.3339, 0.5009, 0.0555], ["Si", 0.4999, 0.8336, 0.0549], ["Si", 0.5, 0.3339, 0.0546], ["Si", 0.6681, 0.6673, 0.0536], ["Si", 0.8332, 0.0001, 0.0545], ["Si", 0.6669, 0.1679, 0.0545], ["Si", 0.8324, 0.5004, 0.0545], ["Si", 0.9992, 0.8347, 0.0538], ["Si", 0.9996, 0.3334, 0.0549], ["C", 0.1667, 0.5, 0.0686], ["C", 0.3333, 0.8333, 0.0686], ["C", 0.1667, 1.0, 0.0686], ["C", 0.3333, 0.3333, 0.0686], ["C", 0.5, 0.6667, 0.0686], ["C", 0.5, 0.1667, 0.0686], ["C", 0.6667, 0.5, 0.0686], ["C", 0.8333, 0.8333, 0.0686], ["C", 0.6667, 1.0, 0.0686], ["C", 0.8333, 0.3333, 0.0686], ["C", 0.0, 0.6667, 0.0686], ["C", 0.0, 0.1667, 0.0686], ["Si", 0.1667, 0.5, 0.1099], ["Si", 0.3333, 0.8333, 0.1099], ["Si", 0.1667, 1.0, 0.1099], ["Si", 0.3333, 0.3333, 0.1099], ["Si", 0.5, 0.6667, 0.1099], ["Si", 0.5, 0.1667, 0.1099], ["Si", 0.6667, 0.5, 0.1099], ["Si", 0.8333, 0.8333, 0.1099], ["Si", 0.6667, 1.0, 0.1099], ["Si", 0.8333, 0.3333, 0.1099], ["Si", 0.0, 0.6667, 0.1099], ["Si", 0.0, 0.1667, 0.1099], ["C", 0.1667, 0.6667, 0.1236], ["C", 0.3333, 0.0, 0.1236], ["C", 0.1667, 0.1667, 0.1236], ["C", 0.3333, 0.5, 0.1236], ["C", 0.5, 0.8333, 0.1236], ["C", 0.5, 0.3333, 0.1236], ["C", 0.6667, 0.6667, 0.1236], ["C", 0.8333, 0.0, 0.1236], ["C", 0.6667, 0.1667, 0.1236], ["C", 0.8333, 0.5, 0.1236], ["C", 0.0, 0.8333, 0.1236], ["C", 0.0, 0.3333, 0.1236], ["Si", 0.1667, 0.6667, 0.1648], ["Si", 0.3333, 0.0, 0.1648], ["Si", 0.1667, 0.1667, 0.1648], ["Si", 0.3333, 0.5, 0.1648], ["Si", 0.5, 0.8333, 0.1648], ["Si", 0.5, 0.3333, 0.1648], ["Si", 0.6667, 0.6667, 0.1648], ["Si", 0.8333, 0.0, 0.1648], ["Si", 0.6667, 0.1667, 0.1648], ["Si", 0.8333, 0.5, 0.1648], ["Si", 0.0, 0.8333, 0.1648], ["Si", 0.0, 0.3333, 0.1648], ["C", 1.0, 0.5, 0.1784], ["C", 0.1667, 0.8333, 0.1784], ["C", 0.0, 0.0, 0.1784], ["C", 0.1667, 0.3333, 0.1784], ["C", 0.3333, 0.6667, 0.1784], ["C", 0.3333, 0.1667, 0.1784], ["C", 0.5, 0.5, 0.1784], ["C", 0.6667, 0.8333, 0.1784], ["C", 0.5, 1.0, 0.1784], ["C", 0.6667, 0.3333, 0.1784], ["C", 0.8333, 0.6667, 0.1784], ["C", 0.8333, 0.1667, 0.1784], ["Si", 1.0, 0.5, 0.2198], ["Si", 0.1667, 0.8333, 0.2198], ["Si", 0.0, 0.0, 0.2198], ["Si", 0.1667, 0.3333, 0.2198], ["Si", 0.3333, 0.6667, 0.2198], ["Si", 0.3333, 0.1667, 0.2198], ["Si", 0.5, 0.5, 0.2198], ["Si", 0.6667, 0.8333, 0.2198], ["Si", 0.5, 1.0, 0.2198], ["Si", 0.6667, 0.3333, 0.2198], ["Si", 0.8333, 0.6667, 0.2198], ["Si", 0.8333, 0.1667, 0.2198], ["C", 0.1667, 0.6667, 0.2335], ["C", 0.3333, 0.0, 0.2335], ["C", 0.1667, 0.1667, 0.2335], ["C", 0.3333, 0.5, 0.2335], ["C", 0.5, 0.8333, 0.2335], ["C", 0.5, 0.3333, 0.2335], ["C", 0.6667, 0.6667, 0.2335], ["C", 0.8333, 0.0, 0.2335], ["C", 0.6667, 0.1667, 0.2335], ["C", 0.8333, 0.5, 0.2335], ["C", 0.0, 0.8333, 0.2335], ["C", 0.0, 0.3333, 0.2335], ["H", 0.1667, 0.6667, 0.2569], ["H", 0.3333, 0.0, 0.2569], ["H", 0.1667, 0.1667, 0.2569], ["H", 0.3333, 0.5, 0.2569], ["H", 0.5, 0.8333, 0.2569], ["H", 0.5, 0.3333, 0.2569], ["H", 0.6667, 0.6667, 0.2569], ["H", 0.8333, 0.0, 0.2569], ["H", 0.6667, 0.1667, 0.2569], ["H", 0.8333, 0.5, 0.2569], ["H", 0.0, 0.8333, 0.2569], ["H", 0.0, 0.3333, 0.2569], ["Si", 0.6761, 0.685, 0.6469], ["O", 0.2221, 0.9927, 0.6757], ["O", 0.2796, 0.9523, 0.7264], ["O", 0.8538, 0.7718, 0.7323], ["Si", 0.6306, 0.596, 0.8966], ["O", 0.7148, 0.7156, 0.6806], ["O", 0.2305, 0.2415, 0.7327], ["Si", 0.9702, 0.7795, 0.8836], ["Si", 0.3653, 0.0471, 0.6974], ["O", 0.6931, 0.7423, 0.7775], ["O", 0.1859, 0.8495, 0.9655], ["O", 0.9355, 0.7789, 0.7942], ["O", 0.8349, 0.1927, 0.6342], ["O", 0.4823, 0.9707, 0.6331], ["O", 0.4565, 0.0794, 0.8146], ["O", 0.5715, 0.8914, 0.7574], ["Si", 0.8351, 0.3339, 0.6493], ["O", 0.0263, 0.9509, 0.8787], ["O", 0.469, 0.9883, 0.686], ["O", 0.4727, 0.0011, 0.9658], ["O", 0.0762, 0.4204, 0.8726], ["O", 0.67, 0.8221, 0.6321], ["O", 0.6933, 0.3348, 0.6348], ["O", 0.9698, 0.737, 0.6841], ["O", 0.2747, 0.4865, 0.8329], ["O", 0.2724, 0.3778, 0.7808], ["Si", 0.5784, 0.4585, 0.8396], ["O", 0.9982, 0.5067, 0.9664], ["Si", 0.4893, 0.0456, 0.9027], ["O", 0.5525, 0.1373, 0.7635], ["O", 0.5511, 0.5457, 0.8652], ["O", 0.5064, 0.6432, 0.735], ["O", 0.015, 0.2647, 0.9204], ["Si", 0.1248, 0.8202, 0.668], ["Si", 0.216, 0.2189, 0.7674], ["O", 0.1746, 0.2124, 0.6796], ["Si", 0.8224, 0.7187, 0.7664], ["O", 0.6051, 0.2082, 0.9123], ["Si", 0.9278, 0.1261, 0.9413], ["O", 0.3355, 0.9996, 0.9186], ["O", 0.0129, 0.2861, 0.8198], ["Ge", 0.6775, 0.0753, 0.7618], ["O", 0.0456, 0.1286, 0.776], ["Ge", 0.4035, 0.8311, 0.6622], ["O", 0.2354, 0.0618, 0.8408], ["O", 0.0108, 0.726, 0.8526], ["O", 0.8115, 0.6754, 0.6316], ["Ge", 0.6456, 0.8693, 0.9265], ["O", 0.9174, 0.4144, 0.743], ["O", 0.5015, 0.475, 0.8107], ["Ge", 0.331, 0.5022, 0.9489], ["Ge", 0.9214, 0.6465, 0.8203], ["Si", 0.3987, 0.058, 0.7818], ["O", 0.8228, 0.9993, 0.9184], ["Si", 0.3677, 0.5009, 0.8044], ["O", 0.652, 0.8468, 0.9641], ["Si", 0.1133, 0.4282, 0.9072], ["O", 0.4811, 0.4991, 0.9641], ["O", 0.3235, 0.1396, 0.9654], ["O", 0.9997, 0.0503, 0.9624], ["O", 0.6546, 0.3408, 0.963], ["O", 0.7207, 0.5041, 0.7051], ["Ge", 0.5594, 0.3736, 0.7265], ["O", 0.4607, 0.2208, 0.7014], ["Si", 0.6699, 0.3652, 0.9276], ["Si", 0.1709, 0.1805, 0.6461], ["O", 0.0241, 0.285, 0.7121], ["O", 0.04, 0.7584, 0.9127], ["Si", 0.9496, 0.1306, 0.8036], ["O", 0.2842, 0.4662, 0.9126], ["O", 0.9643, 0.0251, 0.8277], ["O", 0.3153, 0.1842, 0.6325], ["O", 0.3466, 0.6863, 0.6335], ["O", 0.2191, 0.745, 0.6755], ["Si", 0.1827, 0.3105, 0.7068], ["O", 0.8666, 0.6624, 0.9612], ["O", 0.7941, 0.5527, 0.7639], ["O", 0.9848, 0.5507, 0.7983], ["O", 0.0701, 0.6949, 0.7479], ["O", 0.2903, 0.4805, 0.7019], ["O", 0.3394, 0.6584, 0.9647], ["O", 0.7457, 0.5184, 0.831], ["O", 0.9751, 0.4762, 0.6342], ["Si", 0.9461, 0.5487, 0.7636], ["O", 0.7568, 0.1456, 0.7283], ["Si", 0.3257, 0.9964, 0.9531], ["O", 0.5385, 0.9286, 0.9099], ["Si", 0.5487, 0.7354, 0.7652], ["O", 0.5903, 0.4509, 0.915], ["O", 0.8343, 0.4585, 0.9173], ["Si", 0.8841, 0.2994, 0.7166], ["O", 0.4503, 0.0383, 0.8687], ["O", 0.1201, 0.8184, 0.6323], ["O", 0.5314, 0.5375, 0.6344], ["O", 0.3056, 0.8841, 0.7763], ["O", 0.8421, 0.3337, 0.6843], ["Ge", 0.9798, 0.6031, 0.9358], ["Si", 0.3909, 0.6476, 0.7122], ["O", 0.1145, 0.5681, 0.9192], ["Si", 0.1272, 0.3566, 0.8467], ["O", 0.8348, 0.167, 0.9641], ["Si", 0.092, 0.0637, 0.8523], ["O", 0.4739, 0.7436, 0.6841], ["O", 0.7924, 0.0943, 0.7909], ["O", 0.3087, 0.1425, 0.7765], ["O", 0.5763, 0.6944, 0.9132], ["O", 0.1832, 0.3521, 0.9665], ["O", 0.7977, 0.6967, 0.8879], ["O", 0.424, 0.6575, 0.7896], ["O", 0.1515, 0.231, 0.8611], ["Si", 0.8169, 0.679, 0.7016], ["O", 0.3058, 0.7104, 0.7314], ["Si", 0.4072, 0.1189, 0.8446], ["Si", 0.2425, 0.8082, 0.7447], ["O", 0.0287, 0.0328, 0.6332], ["O", 0.5011, 0.2914, 0.8497], ["O", 0.1638, 0.3177, 0.6313]]}, "structure_after_r2scan": {"lattice_angstrom": [[9.228, 5.328, 0.0], [-9.228, 5.328, 0.0], [0.0, 0.0, 45.831]], "sites_fractional": [["Si", 0.9995, 0.4976, 0.599], ["Si", 0.1605, 0.8302, 0.5984], ["Si", 0.003, 0.0022, 0.5973], ["Si", 0.1671, 0.3327, 0.5966], ["Si", 0.337, 0.6683, 0.5985], ["Si", 0.3324, 0.1675, 0.5978], ["Si", 0.5049, 0.5045, 0.5994], ["Si", 0.6674, 0.8322, 0.5973], ["Si", 0.4957, 0.9913, 0.5991], ["Si", 0.6709, 0.3318, 0.6001], ["Si", 0.8323, 0.6674, 0.5967], ["Si", 0.8337, 0.1672, 0.5985], ["C", 0.1658, 0.6648, 0.5853], ["C", 0.3308, 0.998, 0.5854], ["C", 0.1675, 0.1666, 0.5823], ["C", 0.3352, 0.4995, 0.5849], ["C", 0.5015, 0.8313, 0.5833], ["C", 0.5034, 0.3341, 0.5864], ["C", 0.6659, 0.6661, 0.5826], ["C", 0.834, 0.0008, 0.585], ["C", 0.6634, 0.1624, 0.5852], ["C", 0.8336, 0.4993, 0.5847], ["C", 0.9981, 0.8335, 0.5836], ["C", 0.9998, 0.3327, 0.5839], ["Si", 0.1665, 0.6662, 0.5437], ["Si", 0.333, 0.9998, 0.5437], ["Si", 0.167, 0.1667, 0.5424], ["Si", 0.3345, 0.5006, 0.5435], ["Si", 0.5007, 0.8335, 0.543], ["Si", 0.5015, 0.3341, 0.544], ["Si", 0.6663, 0.6667, 0.5426], ["Si", 0.8336, 0.0006, 0.5434], ["Si", 0.666, 0.1659, 0.5438], ["Si", 0.8336, 0.4999, 0.5435], ["Si", 1.0, 0.8339, 0.5429], ["Si", 0.0002, 0.3336, 0.5431], ["C", 0.1667, 0.5, 0.5294], ["C", 0.3333, 0.8333, 0.5294], ["C", 0.1667, 1.0, 0.5294], ["C", 0.3333, 0.3333, 0.5294], ["C", 0.5, 0.6667, 0.5294], ["C", 0.5, 0.1667, 0.5294], ["C", 0.6667, 0.5, 0.5294], ["C", 0.8333, 0.8333, 0.5294], ["C", 0.6667, 1.0, 0.5294], ["C", 0.8333, 0.3333, 0.5294], ["C", 0.0, 0.6667, 0.5294], ["C", 0.0, 0.1667, 0.5294], ["Si", 0.1667, 0.5, 0.4881], ["Si", 0.3333, 0.8333, 0.4881], ["Si", 0.1667, 1.0, 0.4881], ["Si", 0.3333, 0.3333, 0.4881], ["Si", 0.5, 0.6667, 0.4881], ["Si", 0.5, 0.1667, 0.4881], ["Si", 0.6667, 0.5, 0.4881], ["Si", 0.8333, 0.8333, 0.4881], ["Si", 0.6667, 1.0, 0.4881], ["Si", 0.8333, 0.3333, 0.4881], ["Si", 0.0, 0.6667, 0.4881], ["Si", 0.0, 0.1667, 0.4881], ["C", 0.1667, 0.6667, 0.4743], ["C", 0.3333, 0.0, 0.4743], ["C", 0.1667, 0.1667, 0.4743], ["C", 0.3333, 0.5, 0.4743], ["C", 0.5, 0.8333, 0.4743], ["C", 0.5, 0.3333, 0.4743], ["C", 0.6667, 0.6667, 0.4743], ["C", 0.8333, 0.0, 0.4743], ["C", 0.6667, 0.1667, 0.4743], ["C", 0.8333, 0.5, 0.4743], ["C", 0.0, 0.8333, 0.4743], ["C", 0.0, 0.3333, 0.4743], ["Si", 0.1667, 0.6667, 0.4331], ["Si", 0.3333, 0.0, 0.4331], ["Si", 0.1667, 0.1667, 0.4331], ["Si", 0.3333, 0.5, 0.4331], ["Si", 0.5, 0.8333, 0.4331], ["Si", 0.5, 0.3333, 0.4331], ["Si", 0.6667, 0.6667, 0.4331], ["Si", 0.8333, 0.0, 0.4331], ["Si", 0.6667, 0.1667, 0.4331], ["Si", 0.8333, 0.5, 0.4331], ["Si", 0.0, 0.8333, 0.4331], ["Si", 0.0, 0.3333, 0.4331], ["C", 1.0, 0.5, 0.4195], ["C", 0.1667, 0.8333, 0.4195], ["C", 0.0, 0.0, 0.4195], ["C", 0.1667, 0.3333, 0.4195], ["C", 0.3333, 0.6667, 0.4195], ["C", 0.3333, 0.1667, 0.4195], ["C", 0.5, 0.5, 0.4195], ["C", 0.6667, 0.8333, 0.4195], ["C", 0.5, 1.0, 0.4195], ["C", 0.6667, 0.3333, 0.4195], ["C", 0.8333, 0.6667, 0.4195], ["C", 0.8333, 0.1667, 0.4195], ["Si", 1.0, 0.5, 0.3782], ["Si", 0.1667, 0.8333, 0.3782], ["Si", 0.0, 0.0, 0.3782], ["Si", 0.1667, 0.3333, 0.3782], ["Si", 0.3333, 0.6667, 0.3782], ["Si", 0.3333, 0.1667, 0.3782], ["Si", 0.5, 0.5, 0.3782], ["Si", 0.6667, 0.8333, 0.3782], ["Si", 0.5, 1.0, 0.3782], ["Si", 0.6667, 0.3333, 0.3782], ["Si", 0.8333, 0.6667, 0.3782], ["Si", 0.8333, 0.1667, 0.3782], ["C", 0.1667, 0.6667, 0.3644], ["C", 0.3333, 0.0, 0.3644], ["C", 0.1667, 0.1667, 0.3644], ["C", 0.3333, 0.5, 0.3644], ["C", 0.5, 0.8333, 0.3644], ["C", 0.5, 0.3333, 0.3644], ["C", 0.6667, 0.6667, 0.3644], ["C", 0.8333, 0.0, 0.3644], ["C", 0.6667, 0.1667, 0.3644], ["C", 0.8333, 0.5, 0.3644], ["C", 0.0, 0.8333, 0.3644], ["C", 0.0, 0.3333, 0.3644], ["H", 0.1667, 0.6667, 0.3411], ["H", 0.3333, 0.0, 0.3411], ["H", 0.1667, 0.1667, 0.3411], ["H", 0.3333, 0.5, 0.3411], ["H", 0.5, 0.8333, 0.3411], ["H", 0.5, 0.3333, 0.3411], ["H", 0.6667, 0.6667, 0.3411], ["H", 0.8333, 0.0, 0.3411], ["H", 0.6667, 0.1667, 0.3411], ["H", 0.8333, 0.5, 0.3411], ["H", 0.0, 0.8333, 0.3411], ["H", 0.0, 0.3333, 0.3411], ["Si", 0.0001, 0.5013, 0.0009], ["Si", 0.1676, 0.8347, 0.0013], ["Si", 0.9999, 0.0079, 0.9979], ["Si", 0.1695, 0.337, 0.0017], ["Si", 0.3338, 0.6658, 0.0001], ["Si", 0.3315, 0.1644, 0.0006], ["Si", 0.4988, 0.5, 0.9997], ["Si", 0.6648, 0.8338, 0.9988], ["Si", 0.4975, 0.0, 0.001], ["Si", 0.6657, 0.3344, 0.9984], ["Si", 0.8416, 0.6653, 0.9956], ["Si", 0.8339, 0.167, 0.9993], ["C", 0.1672, 0.6674, 0.0141], ["C", 0.3324, 1.0, 0.0157], ["C", 0.1662, 0.1672, 0.0139], ["C", 0.3349, 0.502, 0.0153], ["C", 0.499, 0.8331, 0.0137], ["C", 0.4988, 0.3326, 0.0131], ["C", 0.67, 0.6664, 0.0114], ["C", 0.8312, 0.999, 0.0133], ["C", 0.6669, 0.1674, 0.0127], ["C", 0.8307, 0.4978, 0.0138], ["C", 0.9992, 0.8369, 0.0118], ["C", 0.999, 0.3324, 0.014], ["Si", 0.1675, 0.6672, 0.0549], ["Si", 0.3333, 0.0002, 0.0556], ["Si", 0.1667, 0.1665, 0.0548], ["Si", 0.3342, 0.5008, 0.0554], ["Si", 0.5, 0.8334, 0.0547], ["Si", 0.5002, 0.3335, 0.0544], ["Si", 0.6684, 0.667, 0.0536], ["Si", 0.8333, 0.9999, 0.0544], ["Si", 0.6673, 0.1675, 0.0543], ["Si", 0.8327, 0.5001, 0.0545], ["Si", 0.9994, 0.8344, 0.0538], ["Si", 0.9997, 0.3333, 0.0549], ["C", 0.1667, 0.5, 0.0686], ["C", 0.3333, 0.8333, 0.0686], ["C", 0.1667, 1.0, 0.0686], ["C", 0.3333, 0.3333, 0.0686], ["C", 0.5, 0.6667, 0.0686], ["C", 0.5, 0.1667, 0.0686], ["C", 0.6667, 0.5, 0.0686], ["C", 0.8333, 0.8333, 0.0686], ["C", 0.6667, 1.0, 0.0686], ["C", 0.8333, 0.3333, 0.0686], ["C", 0.0, 0.6667, 0.0686], ["C", 0.0, 0.1667, 0.0686], ["Si", 0.1667, 0.5, 0.1099], ["Si", 0.3333, 0.8333, 0.1099], ["Si", 0.1667, 1.0, 0.1099], ["Si", 0.3333, 0.3333, 0.1099], ["Si", 0.5, 0.6667, 0.1099], ["Si", 0.5, 0.1667, 0.1099], ["Si", 0.6667, 0.5, 0.1099], ["Si", 0.8333, 0.8333, 0.1099], ["Si", 0.6667, 1.0, 0.1099], ["Si", 0.8333, 0.3333, 0.1099], ["Si", 0.0, 0.6667, 0.1099], ["Si", 0.0, 0.1667, 0.1099], ["C", 0.1667, 0.6667, 0.1236], ["C", 0.3333, 0.0, 0.1236], ["C", 0.1667, 0.1667, 0.1236], ["C", 0.3333, 0.5, 0.1236], ["C", 0.5, 0.8333, 0.1236], ["C", 0.5, 0.3333, 0.1236], ["C", 0.6667, 0.6667, 0.1236], ["C", 0.8333, 0.0, 0.1236], ["C", 0.6667, 0.1667, 0.1236], ["C", 0.8333, 0.5, 0.1236], ["C", 0.0, 0.8333, 0.1236], ["C", 0.0, 0.3333, 0.1236], ["Si", 0.1667, 0.6667, 0.1648], ["Si", 0.3333, 0.0, 0.1648], ["Si", 0.1667, 0.1667, 0.1648], ["Si", 0.3333, 0.5, 0.1648], ["Si", 0.5, 0.8333, 0.1648], ["Si", 0.5, 0.3333, 0.1648], ["Si", 0.6667, 0.6667, 0.1648], ["Si", 0.8333, 0.0, 0.1648], ["Si", 0.6667, 0.1667, 0.1648], ["Si", 0.8333, 0.5, 0.1648], ["Si", 0.0, 0.8333, 0.1648], ["Si", 0.0, 0.3333, 0.1648], ["C", 1.0, 0.5, 0.1784], ["C", 0.1667, 0.8333, 0.1784], ["C", 0.0, 0.0, 0.1784], ["C", 0.1667, 0.3333, 0.1784], ["C", 0.3333, 0.6667, 0.1784], ["C", 0.3333, 0.1667, 0.1784], ["C", 0.5, 0.5, 0.1784], ["C", 0.6667, 0.8333, 0.1784], ["C", 0.5, 1.0, 0.1784], ["C", 0.6667, 0.3333, 0.1784], ["C", 0.8333, 0.6667, 0.1784], ["C", 0.8333, 0.1667, 0.1784], ["Si", 1.0, 0.5, 0.2198], ["Si", 0.1667, 0.8333, 0.2198], ["Si", 0.0, 0.0, 0.2198], ["Si", 0.1667, 0.3333, 0.2198], ["Si", 0.3333, 0.6667, 0.2198], ["Si", 0.3333, 0.1667, 0.2198], ["Si", 0.5, 0.5, 0.2198], ["Si", 0.6667, 0.8333, 0.2198], ["Si", 0.5, 1.0, 0.2198], ["Si", 0.6667, 0.3333, 0.2198], ["Si", 0.8333, 0.6667, 0.2198], ["Si", 0.8333, 0.1667, 0.2198], ["C", 0.1667, 0.6667, 0.2335], ["C", 0.3333, 0.0, 0.2335], ["C", 0.1667, 0.1667, 0.2335], ["C", 0.3333, 0.5, 0.2335], ["C", 0.5, 0.8333, 0.2335], ["C", 0.5, 0.3333, 0.2335], ["C", 0.6667, 0.6667, 0.2335], ["C", 0.8333, 0.0, 0.2335], ["C", 0.6667, 0.1667, 0.2335], ["C", 0.8333, 0.5, 0.2335], ["C", 0.0, 0.8333, 0.2335], ["C", 0.0, 0.3333, 0.2335], ["H", 0.1667, 0.6667, 0.2569], ["H", 0.3333, 0.0, 0.2569], ["H", 0.1667, 0.1667, 0.2569], ["H", 0.3333, 0.5, 0.2569], ["H", 0.5, 0.8333, 0.2569], ["H", 0.5, 0.3333, 0.2569], ["H", 0.6667, 0.6667, 0.2569], ["H", 0.8333, 0.0, 0.2569], ["H", 0.6667, 0.1667, 0.2569], ["H", 0.8333, 0.5, 0.2569], ["H", 0.0, 0.8333, 0.2569], ["H", 0.0, 0.3333, 0.2569], ["Si", 0.6798, 0.68, 0.6473], ["O", 0.2359, 0.9784, 0.6774], ["O", 0.292, 0.9226, 0.727], ["O", 0.8647, 0.7525, 0.7327], ["Si", 0.6339, 0.5807, 0.896], ["O", 0.7228, 0.7049, 0.6811], ["O", 0.238, 0.2117, 0.7314], ["Si", 0.9744, 0.7603, 0.8832], ["Si", 0.3766, 0.0221, 0.6985], ["O", 0.7029, 0.7223, 0.7776], ["O", 0.1865, 0.8471, 0.9657], ["O", 0.9434, 0.7543, 0.7947], ["O", 0.837, 0.1857, 0.6342], ["O", 0.4785, 0.9591, 0.6336], ["O", 0.4648, 0.0538, 0.814], ["O", 0.5812, 0.8657, 0.7553], ["Si", 0.8403, 0.327, 0.6494], ["O", 0.0333, 0.9317, 0.8784], ["O", 0.4816, 0.965, 0.687], ["O", 0.4717, 0.9976, 0.9659], ["O", 0.087, 0.3992, 0.8705], ["O", 0.673, 0.8176, 0.6329], ["O", 0.6974, 0.3295, 0.6358], ["O", 0.9793, 0.7244, 0.6843], ["O", 0.2866, 0.4613, 0.8311], ["O", 0.2858, 0.3442, 0.7801], ["Si", 0.5854, 0.4364, 0.8393], ["O", 0.0017, 0.5016, 0.9664], ["Si", 0.4879, 0.0301, 0.9028], ["O", 0.5654, 0.1091, 0.7627], ["O", 0.5576, 0.5253, 0.8646], ["O", 0.5235, 0.6209, 0.7331], ["O", 0.0205, 0.2479, 0.9193], ["Si", 0.1343, 0.8085, 0.668], ["Si", 0.2262, 0.1862, 0.7661], ["O", 0.1587, 0.1842, 0.6795], ["Si", 0.8319, 0.6981, 0.7667], ["O", 0.6032, 0.1922, 0.9132], ["Si", 0.9282, 0.1145, 0.9409], ["O", 0.3345, 0.9904, 0.9183], ["O", 0.0242, 0.2609, 0.8179], ["Ge", 0.6911, 0.0491, 0.7595], ["O", 0.0571, 0.0964, 0.7755], ["Ge", 0.4094, 0.8124, 0.6615], ["O", 0.2397, 0.0342, 0.8394], ["O", 0.0147, 0.7025, 0.853], ["O", 0.8154, 0.6725, 0.6319], ["Ge", 0.6454, 0.8545, 0.9261], ["O", 0.9047, 0.381, 0.7442], ["O", 0.5182, 0.459, 0.8097], ["Ge", 0.3299, 0.4955, 0.9487], ["Ge", 0.926, 0.6202, 0.8207], ["Si", 0.4112, 0.0276, 0.7808], ["O", 0.8214, 0.987, 0.9185], ["Si", 0.3789, 0.4743, 0.8024], ["O", 0.6514, 0.8361, 0.9639], ["Si", 0.1191, 0.4093, 0.9053], ["O", 0.4798, 0.4939, 0.9643], ["O", 0.3229, 0.1353, 0.9653], ["O", 0.9993, 0.0411, 0.9627], ["O", 0.6545, 0.3314, 0.9632], ["O", 0.7309, 0.4899, 0.7039], ["Ge", 0.5719, 0.359, 0.7245], ["O", 0.48, 0.1971, 0.7025], ["Si", 0.6682, 0.3505, 0.9278], ["Si", 0.1663, 0.1718, 0.6455], ["O", 0.0481, 0.2917, 0.7153], ["O", 0.0449, 0.7416, 0.9127], ["Si", 0.9597, 0.1038, 0.8022], ["O", 0.29, 0.4526, 0.9124], ["O", 0.9692, 0.9995, 0.8273], ["O", 0.3124, 0.176, 0.633], ["O", 0.3501, 0.6734, 0.6331], ["O", 0.2259, 0.7301, 0.6751], ["Si", 0.1914, 0.2887, 0.7069], ["O", 0.8668, 0.6524, 0.9614], ["O", 0.7994, 0.5312, 0.7641], ["O", 0.9865, 0.5223, 0.7988], ["O", 0.0801, 0.6633, 0.7483], ["O", 0.3139, 0.4532, 0.7005], ["O", 0.338, 0.6519, 0.9644], ["O", 0.7538, 0.4916, 0.8328], ["O", 0.9782, 0.4715, 0.6346], ["Si", 0.9491, 0.5217, 0.764], ["O", 0.7745, 0.1182, 0.7262], ["Si", 0.3253, 0.9924, 0.9527], ["O", 0.5327, 0.911, 0.9115], ["Si", 0.5593, 0.7107, 0.7636], ["O", 0.5906, 0.4378, 0.9156], ["O", 0.8329, 0.4408, 0.9174], ["Si", 0.8938, 0.2804, 0.7165], ["O", 0.4543, 0.0195, 0.8687], ["O", 0.1257, 0.814, 0.6327], ["O", 0.535, 0.5325, 0.6349], ["O", 0.32, 0.8521, 0.7762], ["O", 0.8538, 0.3201, 0.6845], ["Ge", 0.982, 0.5849, 0.9345], ["Si", 0.4041, 0.6215, 0.7107], ["O", 0.1123, 0.5436, 0.9182], ["Si", 0.138, 0.3332, 0.8448], ["O", 0.8388, 0.1611, 0.9637], ["Si", 0.0989, 0.0401, 0.8512], ["O", 0.4795, 0.7207, 0.6827], ["O", 0.8036, 0.0672, 0.789], ["O", 0.3193, 0.1097, 0.7746], ["O", 0.58, 0.6811, 0.9124], ["O", 0.1822, 0.3478, 0.9665], ["O", 0.8025, 0.6804, 0.8886], ["O", 0.4296, 0.6278, 0.7868], ["O", 0.161, 0.2081, 0.8599], ["Si", 0.8265, 0.6673, 0.7012], ["O", 0.3133, 0.6763, 0.7305], ["Si", 0.4122, 0.0954, 0.8432], ["Si", 0.2531, 0.7756, 0.7447], ["O", 0.0255, 0.0248, 0.6328], ["O", 0.5014, 0.268, 0.8485], ["O", 0.1643, 0.3129, 0.6319]]}, "definitions": "The barrier for holes is the channel's valence edge less the insulator's, and that for electrons is the insulator's conduction edge less the channel's. By our own rule, the glass's valence edge passes over one filled level for every 20 anions, which in oxides usually puts it 0.2 to 0.7 eV under the highest, and with nitrogen can put it further. Its conduction edge passes over up to as many empty levels that are spread over fewer than ten atoms.", "run_times": ["r²SCAN and HSE06 on the channel's crystal (8 atoms): 8 s on 16 vCPUs (Intel Xeon).", "melt, quench and vibrations of the glass with PET-MAD, 6 runs (120 atoms): 2,476 to 2,564 s each on 4 vCPUs (AMD EPYC).", "r²SCAN relaxation of the glass in the DFT code, 5 runs (120 atoms): 98 to 581 s each on 16 vCPUs (AMD EPYC, Intel Xeon).", "levels of the glass in the DFT code, once with HSE06 and twice with dielectric-dependent PBE0, 5 runs (120 atoms): 268 to 457 s each on 16 vCPUs (AMD EPYC, Intel Xeon).", "r²SCAN relaxation of the glass in the DFT code, with no result: 325 s on 16 vCPUs (AMD EPYC).", "melt and quench of the insulator on the channel with PET-MAD, 10 runs (285 atoms): 797 to 1,622 s each on 16 vCPUs (AMD EPYC, Intel Xeon).", "r²SCAN relaxation of the stack in the DFT code, 10 runs (381 atoms): 174 to 792 s each on 16 vCPUs (AMD EPYC, Intel Xeon)."]}